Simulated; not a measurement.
{"formula": "CaB6", "space_group": "Pm-3m", "property": "the elastic constants, and the bulk, shear and Young's moduli", "method": {"name": "small strains, starting from the crystal as relaxed in vdW-DF-cx", "program": "VASP 6.6.1", "run_in": "vdW-DF-cx", "as_run": ["VASP strained the relaxed crystal, in vdW-DF-cx."], "in_general": "The cell is strained slightly along each independent direction, its atoms are relaxed, and the elastic constants are read from the stresses, in the ground state's own method and magnetic order. The moduli are Hill's means for a dense polycrystal at 0 K. They say how a perfect crystal gives at first, and nothing of when it yields or breaks. Our DFT code, VASP or ABINIT gives the forces and stresses, and our own scripts fit the constants to them. Outside our DFT code they also relax the atoms, and they correct VASP's stress for its cutoff."}, "notes": ["VASP strained the relaxed crystal, in vdW-DF-cx."], "caution": "Some of these results are doubtful; see the notes after them.", "structure": {"cell": {"a": 4.141}, "sites": [["Ca", "1a", 0, 0, 0], ["B", "6f", 0.2008, 0.5, 0.5]], "relaxed_in": "vdW-DF-cx", "starting_structure": "a measured one from the Crystallography Open Database"}, "values": {"bulk_modulus_in_GPa": 150, "shear_modulus_in_GPa": 82, "Young's_modulus_in_GPa": 209}, "notes_on_the_results": {"notes": ["Elastic constants in GPa (atoms relaxed under strains of about 1%): C₁₁ = 435, C₁₂ = 7.9, C₄₄ = 37.9.", "A polycrystal, by Hill's mean: bulk modulus 150 GPa, shear modulus 82.3 GPa, Young's modulus 209 GPa, Poisson's ratio 0.27. The crystal is so anisotropic that the mean is only a rough guide, since Reuss's and Voigt's bounds put the shear modulus between 56.4 and 108 GPa."]}, "run_times": {"this_calculation": ["The learned potential PET-OMat, finite-difference Hessian to precondition DFT's relaxation, 2 runs (7 atoms): 10 to 16 s each on 4 vCPUs (Intel Xeon).", "VASP, vdW-DF-cx relaxation in a fixed cell for the elastic constants, 2 runs (7 atoms, 16×16×16 k-mesh, 3 steps): 3.4 to 3.8 min each on 16 vCPUs (Intel Xeon).", "Together these used 2.0 vCPU-hours."]}}